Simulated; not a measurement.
{"fragment": "Al(C2H5)2(CH3)", "formula": "AlC5H13", "face": "Al₃Ti(110)", "about": "Part of a network of reactions for the thermal atomic layer deposition of Al3Ti on itself. The slab was cut from the crystal at rev-vdW-DF2's lattice (a = 3.833, c = 8.610 Å), and is 8.1 Å thick, with its lowest 57% of atoms held and Al outermost. In rev-vdW-DF2 it had the lowest surface energy of 23 endings of 9 low-index faces that aren't polar, each in its smallest cell, at chemical potentials midway between those of the film's equilibria with its two neighbouring solids. In rev-vdW-DF2's tests of this slab with Cl, CO and an adatom, a finer k-mesh than the energies' moved an energy of adsorption by up to 0.03 eV (1.9%), a wider cell (where the site was the same) by 0.007 eV (0.5%), and more held layers by 0.07 eV (4.5%), where the percentages are of those energies' mean size.", "method": "Plane-wave PAW DFT. rev-vdW-DF2 made the structures and vibrations, from starts that learned potentials proposed, and r²SCAN+rVV10, optB88-vdW and RPBE are single points on those structures. optB88-vdW is close kin to rev-vdW-DF2, so their agreement shows little, and RPBE has no dispersion, so it binds large fragments too weakly. A star marks what is adsorbed. Each fragment is alone in its cell on a clean face, where a film that grows is crowded and rough. Energies are electronic, with no zero-point energy unless they say so. The slab is Al66Ti18, with its lowest 48 atoms held, in a cell of 1.40 nm² by 27.5 Å, with a dipole correction. Its k-mesh is 2×2 shifted for structures and 3×3 shifted for energies, which are extrapolated from a Gaussian smearing of 0.2 eV. Each energy had a search for lower electronic states. rev-vdW-DF2's also tested for a magnet, and the other methods have spin only where it found one. Free molecules and solids were relaxed in rev-vdW-DF2 too, in cells and meshes of their own, and each method has one cutoff for them and the slab. Atoms count as bonded within 1.22 times the sum of their covalent radii plus 0.1 Å, and hollows of different stacking aren't told apart. Wavenumbers are with the slab held still, so by the reduced mass the stretch of a bond to one of its atoms is too low, by up to about half where that atom is much the lighter.", "search": "The learned potential PET-MAD relaxed 112 starts, which were made by docking it at random sites. It then tried 96 changes to the lowest. Another learned potential relaxed 144 more starts. DFT relaxed 7 of the proposed structures. Its state came from none of those searches' starts, but from a second search or a saddle's descent.", "known_errors": ["Against 9 binding energies of H, O and small molecules on Ru, Rh and Ir, derived from measurements, the mean absolute error was 0.33 eV (29% of the mean size) in rev-vdW-DF2, 0.49 (43%) in r²SCAN+rVV10, 0.33 (29%) in optB88-vdW and 0.29 (25%) in RPBE. In rev-vdW-DF2, all of them were too strong. RPBE's error is mostly that of NH₃ and two alkanes, which it binds too weakly or not at all. In rev-vdW-DF2, 7 differences between them of over 0.2 eV (0.61 on average) were 25% off, and 100% had the right sign. So rev-vdW-DF2 missed our pass mark (0.2 eV and 25%, with differences under 50% off and 85% right in sign). Trends between faces are barely tested. No measured case had a halogen, a precursor or a large ligand, or was on Mo or a compound.", "In all 26 whole reactions that were checked against tabulated enthalpies (of metal halides, carbonyls and RuO₄), all four methods put the way from the gaseous precursor to the film too far uphill, by a mean 1.6 to 1.9 eV a molecule (47% to 57% of the mean size). Their spread doesn't show this error, and how it's shared among the steps is unknown.", "A random 75 early fragments were searched again, about three times as hard and from another seed. In rev-vdW-DF2 that found a state over 0.1 eV lower (3% of a mean formation energy) in 6 of them, by at most 0.8 eV. The larger ones among them had had about 50 to 65 starts on PET-MAD, where later ones have 112."], "first_starts_that_became_something_else_on_PET-MAD": {"Al(C2H5)(CH3)* + C2H5*": 35, "Al(C2H5)2* + CH3*": 25, "Al(CH3)* + 2 C2H5*": 4, "Al(C2H5)* + C2H5* + CH3*": 2}, "adsorption_energy_eV": {"reaction": "Al(C2H5)2(CH3)(g) → Al(C2H5)2(CH3)*", "rev-vdW-DF2": -1.09, "r²SCAN+rVV10": -1.26, "optB88-vdW": -1.05, "RPBE": 0.05, "range": "1.31 eV, 152% of their mean size (0.21 eV without RPBE)", "signs": "differ, but only by RPBE's"}, "formation_energy_eV": {"reaction": "Al(solid) + 5 CH4(g) → Al(C2H5)2(CH3)* + 3.5 H2(g)", "rev-vdW-DF2": 2.52, "r²SCAN+rVV10": 2.72, "optB88-vdW": 2.36, "RPBE": 4.06, "range": "1.70 eV, 58% of their mean size (0.36 eV without RPBE)", "signs": "agree"}, "desorption": {"about": "Whole, by detailed balance with an ideal gas, assuming that every collision sticks with no barrier, on 15 sites a nm². It may react sooner. The adsorbate's atoms vibrate harmonically on a rigid slab, with imaginary modes and those under 50 cm⁻¹ raised to that, which understates the entropy of what is loosely bound.", "°C": [200, 300, 400], "rev-vdW-DF2_zero_point_change_on_adsorbing_eV": 0.01, "free_energy_of_adsorption_at_10_Pa_eV": {"rev-vdW-DF2": [0.38, 0.68, 0.98], "r²SCAN+rVV10": [0.21, 0.51, 0.8], "optB88-vdW": [0.43, 0.72, 1.02]}, "log10_rate_constant_per_s": {"rev-vdW-DF2": [8.0, 9.9, 11.1], "r²SCAN+rVV10": [6.1, 8.3, 9.8], "optB88-vdW": [8.4, 10.2, 11.5], "range": [2.3, 1.9, 1.7]}, "unbound_at_this_structure_or_too_weakly_bound_for_a_rate_in": ["RPBE"]}, "in_rev-vdW-DF2": {"bonded": "Al to 2 Al and 1 Ti; C to 1 Al (×2)", "bonds_to_the_slab_Å": {"Al1–Al(s)": [2.62, 2.63], "Al1–Ti(s)": [2.81], "C2–Al(s)": [2.15], "C16–Al(s)": [2.17]}, "own_bonds_Å": {"Al1–C2": 2.41, "C2–C5": 1.53, "Al1–C9": 2.0, "C9–C12": 1.53, "Al1–C16": 2.29}, "bader_charge_e": -1.15, "bader_charges_e": {"Al1": 1.18, "C2": -0.77, "C5": 0.03, "C9": -0.64, "C12": 0.03, "C16": -0.85}, "work_function_eV": {"clean": 4.3, "with_it": 3.97}, "d_band_centre_of_the_bonded_atoms_when_clean_eV": 1.23, "largest_move_of_a_slab_atom_Å": 0.19, "wavenumbers_cm-1": "37 65 75 78 91 94 114 144 160 180 209 227 229 238 269 331 359 382 489 545 561 579 630 872 900 932 941 982 993 1158 1165 1184 1202 1215 1358 1360 1375 1376 1389 1400 1418 1438 1443 1458 2867 2886 2890 2895 2907 2927 2940 2953 2967 2973 2983 2987 2997", "structure_Å": "Al1 0.00 0.00 1.51; C2 1.56 1.65 2.32; H3 1.64 2.75 2.33; H4 0.75 1.49 3.05; C5 2.84 1.02 2.88; H6 2.87 -0.07 2.75; H7 3.75 1.42 2.38; H8 2.97 1.24 3.95; C9 0.15 -1.28 3.04; H10 -0.70 -1.98 2.89; H11 1.05 -1.89 2.83; C12 0.17 -0.81 4.50; H13 0.23 -1.66 5.20; H14 -0.74 -0.25 4.77; H15 1.03 -0.16 4.71; C16 -1.66 1.39 2.26; H17 -1.16 1.02 3.17; H18 -2.67 0.95 2.30; H19 -1.76 2.48 2.44; Ti(s) 0.03 -0.43 -1.26; Al(s) 1.45 1.74 0.18; Al(s) -1.41 1.72 0.13"}, "doubts": ["Some of these results are doubtful; see the notes after them."], "notes_on_the_results": {"doubts": ["In DFT 6 of its 7 starts didn't stay whole, and the lowest of those became Al(C2H5)* + C2H5* + CH3*, so this minimum may be a high and short-lived one, whose energy is no guide to how strongly the face binds it."]}, "run_times": ["a search for a fragment's poses with the learned potential PET-MAD (103 atoms): 1,188 s on 16 vCPUs (AMD EPYC).", "relaxations with a learned potential, and not DFT (103 atoms): 40 s on one shared H100.", "rev-vdW-DF2 relaxation of a slab, 8 runs (84 to 103 atoms): 22 to 526 s each on 16 vCPUs (AMD EPYC, Intel Xeon).", "rev-vdW-DF2 single point on a slab, with a search for lower electronic states, 3 runs (84 to 103 atoms): 15 to 262 s each on 16 vCPUs (AMD EPYC).", "r²SCAN+rVV10 single point on a slab, with a search for lower electronic states, 2 runs (84 to 103 atoms): 85 to 109 s each on 16 vCPUs (AMD EPYC).", "optB88-vdW single point on a slab, with a search for lower electronic states, 2 runs (84 to 103 atoms): 29 to 38 s each on 16 vCPUs (AMD EPYC).", "RPBE single point on a slab, with a search for lower electronic states, 2 runs (84 to 103 atoms): 21 to 52 s each on 16 vCPUs (AMD EPYC, Intel Xeon).", "rev-vdW-DF2 force constants of an adsorbate by finite differences in the DFT code, 4 runs (103 atoms): 407 to 1,634 s each on 16 vCPUs (AMD EPYC, Intel Xeon)."]}